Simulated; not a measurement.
{"formula": "SrMoF6", "space_group": "P312", "property": "magnetic ground state among collinear orders", "method": {"name": "r²SCAN+U (U = 2.7 eV on Mo)", "program": "dft", "known_error": "On oxides and halides with a U in our tests, it told rightly whether a magnet has a net moment or is an antiferromagnet in 158 of 184, missed measured ordered moments by 0.3 μB on average, and gave an order to 10 of 11 that really have none. Its competing phases and elements may have used any of our builds. Put on one zero, their energies agreed within 0.13 meV per atom in nine of ten, but about one magnetic run in fifty ended in another state."}, "notes": ["The moments are spins alone, and a site's is that within a sphere whose radius is about 0.4 of its atom's shortest bond. That holds only a third to three quarters of a 4d or 5d ion's spin.", "The gap in r²SCAN+U may be too narrow, but a U on Mo or W can also open a gap in a crystal that is really a metal."], "caution": "Some of these results are doubtful; see the notes after them.", "structure": {"cell": {"a": 5.389, "c": 5.37}, "sites": [["Sr", "1a", 0, 0, 0], ["Mo", "1d", "1/3", "2/3", 0.5], ["F", "6l", 0.0452, 0.3754, 0.2775]], "relaxed_in": "r²SCAN+U (U = 2.7 eV on Mo)", "starting_structure": "a calculated one from the Alexandria database"}, "values": {"magnetic_order": "ferromagnetic", "kind_of_order_is_decided_in_this_method": false, "net_moment_μB_per_formula_unit": 2.0, "magnetisation_T": 0.17, "site_moments_μB": {"Mo": 1.13}, "list_of_orders": [{"order": "spins opposed in all of the Mo–Mo pairs at 5.37 Å and none at 5.39 Å", "energy_meV_per_magnetic_atom": -0.1}, {"order": "spins opposed in all of the Mo–Mo pairs at 5.37 Å and 2/3 at 5.39 Å", "energy_meV_per_magnetic_atom": 0.0}, {"order": "parallel spins", "energy_meV_per_magnetic_atom": 0}, {"order": "spins opposed in none of the Mo–Mo pairs at 5.37 Å and 2/3 at 5.39 Å", "energy_meV_per_magnetic_atom": 0.0}]}, "ground_state": {"method": "r²SCAN+U", "program": "dft", "energy_above_hull_meV_per_atom": 17}, "notes_on_the_results": {"notes": ["By their coarse meshes of k-points, the list's energies can be several meV off.", "The lowest orders that were compared lie within 1 meV per magnetic atom of each other, so in this method the crystal would order only below about 10 K, if at all, unless other pairs of spins couple more strongly.", "The crystal lies 17 meV per atom above another structure of this formula, one built by analogy with a form of SrCrF₆, in space group P-1.", "The magnetic order is undecided, since the lowest states are too close to rank with confidence. One of them has opposed spins and no net moment, and the values are for another.", "No state is clearly lower than this one, of those found from five collinear starts. The list's distances and energies, per Mo, are from rougher runs with fewer k-points, on the structure relaxed from parallel spins. With the full k-points, and relaxed only where that promised a gain, the best other state lies 0.1 meV per Mo lower. That is so slight that parallel spins are shown by convention. The gap depends on the order: in r²SCAN+U and on the same k-points, another state, with opposed spins and no net moment, has a gap that is 0.11 eV wider. The list leaves out the state without moments, which lies at +2161.", "The electrons with a U may settle in several states, and this is the lowest that a search found in this cell."]}}